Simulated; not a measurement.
{"formula": "Sc4Pd3Sn", "space_group": "R-3m", "property": "orbital make-up of the electronic states", "method": {"name": "r²SCAN, with Löwdin's projections of the states", "program": "our DFT code", "known_error": "In our tests on 61 crystals, our DFT code and VASP agreed within 0.05 eV on a centre and 1 point on a share nine times in ten, but another choice of orbitals often changes a share by 10 to 60% of itself, and typically moves a centre by 0.1 eV, or by 0.3 for an early metal's d and 0.7 for a metal's p."}, "notes": ["Our DFT code projects the states on free atoms' orbitals, made orthogonal by Löwdin's method, and our own script averages over energy, so counts and shares are approximate.", "A shell's centre is the mean energy of the middle 80% of its filled states, over all its element's atoms, and its marks are the means around their 10% and 90% points. Its count includes its share of the bonds, so a formally empty shell has one too.", "Energies are from the Fermi level, and states are counted down to −12 eV, or −17 for Sc 3d, Sn 5s and Sn 5p. A shell may have gaps between its marks, so its centre is a mean and needn't be a level. Weight in a distant band can pull a mark far out, and the centre too.", "Densities of states are of both spins, and are converged to about 5%, except beside narrow peaks and in dips. Those at the Fermi level are averaged over about 0.1 eV, so beside a steep edge they take in its tail.", "The rest of the states lies in shells that aren't named, such as most elements' outer s, or in no orbital, as between the atoms. Most metals' empty p shells aren't projected on, so their neighbours' counts and shares take in part of that weight.", "The d shell of Sc is wide enough to take in part of the neighbours' states, so its weight in the filled states and at the Fermi level can be too high.", "These states are calculated without spin–orbit coupling, which would split Sn 5p."], "values": {"filled_shells": {"Sc 3d": {"electrons_per_atom": 1.8, "centre_eV": -2.32, "lower_mark_eV": -4.5, "upper_mark_eV": -0.3}, "Pd 4d": {"electrons_per_atom": 9.3, "centre_eV": -3.63, "lower_mark_eV": -4.4, "upper_mark_eV": -2.4}, "Sn 5s": {"electrons_per_atom": 1.4, "centre_eV": -8.08, "lower_mark_eV": -9.0, "upper_mark_eV": -3.2}, "Sn 5p": {"electrons_per_atom": 3.3, "centre_eV": -3.01, "lower_mark_eV": -5.1, "upper_mark_eV": -1.0}}, "states_at_the_fermi_level_per_eV_per_atom": 0.65, "mean_states_per_eV_per_atom_in_ranges_from_the_fermi_level": {"−1.5 to 0 eV": 0.51, "−0.3 to 0 eV": 0.5, "0 to 0.3 eV": 0.8, "0 to 1.5 eV": 1.15}, "shares_at_the_fermi_level_percent": {"Sc 3d": 64, "Pd 4d": 10, "Sn 5p": 4, "Sn 5s": 1, "the rest": 22}, "states_at_the_fermi_level_per_eV_per_atom_of_its_element": {"Sc 3d": 0.83, "Pd 4d": 0.18, "Sn 5s": 0.027, "Sn 5p": 0.21}}, "structure": {"cell": {"a": 4.753, "c": 23.303}, "sites": [["Sc", "6c", 0, 0, 0.1176], ["Sc", "6c", 0, 0, 0.3695], ["Pd", "3a", 0, 0, 0], ["Pd", "6c", 0, 0, 0.2435], ["Sn", "3b", 0, 0, 0.5]], "relaxed_in": "r²SCAN", "starting_structure": "a calculated one from the Alexandria database"}, "ground_state": {"method": "r²SCAN", "program": "our DFT code", "energy_above_hull_meV_per_atom": 38, "magnetic_order": "none"}, "notes_on_the_results": {"notes": ["Within 1.5 eV of the Fermi level the density of states, per eV and atom and averaged over about 0.1 eV, is highest (1.79) at +1.25 eV. Within 1.5 eV of the Fermi level it is lowest (0.22) at −0.60 eV."]}, "run_times": {"this_property": ["Our DFT code, r²SCAN single point with density of states (8 atoms, 9×9×9 k-mesh, 16×16×16 k-mesh for the density of states): 23 s on 16 vCPUs (AMD EPYC)."]}}